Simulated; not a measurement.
{"formula": "NbCl4", "space_group": "C2/m", "property": "surface energy and band edges", "of": {"face": "(2 0 -1)", "termination": "3 Cl, with Cl at 0.16 Å beneath it as cut"}, "method": {"name": "r²SCAN+rVV10 on a slab, with HSE06 for the band edges that are marked so", "program": "dft", "known_error": "In our tests on ten faces, ionisation energies were on average 0.4 eV off in HSE06 and 0.8 in r²SCAN, and up to 1.1 and 1.7 too low (MgO), and seven faces' affinities 0.3 and 0.4 eV off on average, and up to 0.9 and 1.2; the surface energy is untested."}, "notes": ["Layers, chains or molecules can stay where the learned potential left them, with forces under the limit, so the outer atoms' moves are unsure.", "The cut breaks no bond between nearest neighbours.", "The slab is bare and stoichiometric. A learned potential (PET-OMat) chose its cut and starting positions, from which r²SCAN+rVV10 relaxed it, with its middle held. A reconstruction may have been missed.", "The remaining notes are on the crystal's structure and ground state.", "The gap of a halide in r²SCAN+rVV10 is typically 25 to 35% too narrow, by our tests."], "values": {"surface_energy_J_per_m2": 0.12, "ionisation_energy_eV": 6.71, "electron_affinity_eV": 5.48, "ionisation_energy_hse06_eV": 7.21, "electron_affinity_hse06_eV": 5.19, "gap_at_face_eV": 1.23, "tensile_surface_stress_averaged_over_directions_N_per_m": 0.0, "outer_atoms_move_out_from_slab_middle_A": {"Cl": 0.02}}, "structure": {"cell": {"a": 11.724, "b": 6.801, "c": 8.185, "beta": 131.88}, "sites": [["Nb", "4g", 0, 0.2194, 0], ["Cl", "4i", 0.2175, 0, 0.1807], ["Cl", "4i", 0.3099, 0, 0.8416], ["Cl", "8j", 0.0308, 0.2448, 0.3087]], "relaxed_in": "r²SCAN+rVV10", "starting_structure": "a measured one from the Crystallography Open Database", "slab": {"atoms": 40, "thickness_A": 23.4, "surface_cell": {"a": 6.8, "b": 6.99, "gamma": 119.1}}}, "ground_state": {"method": "r²SCAN+rVV10", "program": "dft", "energy_above_hull_meV_per_atom": 0, "magnetic_order": "none"}, "run_times": {"this_property": ["The learned potential PET-OMat, first guess at the structure, which DFT may not use (10 atoms): 8 s on 4 vCPUs (AMD EPYC).", "The learned potential PET-OMat, screening and relaxations of candidate slabs, 3 runs (at most 128 atoms): from 35 s (1 face) to 3.3 min (13 faces) on 16 vCPUs (AMD EPYC), summing to 4.5 min.", "r²SCAN+rVV10 relaxation in a fixed cell, 6 runs (cell with vacuum): from 15 s (30 atoms, 6 k-points, 4 steps) to 30 s (50 atoms, 6 k-points, 2 steps) on 16 vCPUs (Intel Xeon), summing to 2.3 min.", "r²SCAN+rVV10 single point, 6 runs (9 k-points, cell with vacuum): from 10 s (30 atoms) to 26 s (50 atoms) on 16 vCPUs (Intel Xeon), summing to 1.7 min.", "r²SCAN+rVV10 single point, 6 runs: from 9 s (10 atoms, 45 k-points) to 32 s (30 atoms, 4 k-points, cell with vacuum) on 4 vCPUs (Intel Xeon), summing to 1.9 min.", "r²SCAN+rVV10 single point with band energies, 3 runs (9 k-points, cell with vacuum): from 45 s (40 atoms, bands at 13 k-points) to 59 s (50 atoms, bands at 16 k-points) on 16 vCPUs (Intel Xeon), summing to 2.5 min.", "r²SCAN+rVV10 single point with band energies, 2 runs (10 atoms, bands at 1 k-point): 7 s (3×3×3 k-mesh) and 13 s (4×4×4 k-mesh) on 4 vCPUs (Intel Xeon).", "HSE06 single point with band energies (10 atoms, 4×4×4 k-mesh, bands at 1 k-point): 26 s on 16 vCPUs (AMD EPYC).", "HSE06 single point, 3 runs (30 atoms, 4 k-points, cell with vacuum): 36 to 74 s each on 16 vCPUs (Intel Xeon), summing to 2.4 min.", "Together these used 3.8 vCPU-hours.", "These runs were for 3 cuts of its faces together."]}}